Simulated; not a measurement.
{"formula": "CsBaAsS4", "space_group": "Pnma", "property": "relaxed structure and formation energy", "method": {"name": "r²SCAN+rVV10", "program": "dft", "known_error": "On compounds with a large volume per atom in our tests, it missed measured formation enthalpies by 0.06 eV per atom and volumes by 1.7% on average. Its competing phases and elements may have used any of our builds. Put on one zero, their energies agreed within 0.13 meV per atom in nine of ten, but about one magnetic run in fifty ended in another state."}, "notes": ["A learned potential took the relaxation's first steps, and DFT finished it. No distortion of lower symmetry was looked for, except any that an order of spins or orbitals brings, so the crystal may be unstable against one.", "The hull is built from a list of measured and predicted phases of these elements, in the same method. Most of those were relaxed by a learned potential and then loosely by DFT, which in a few left the potential's cell as it was.", "A label such as S1 counts that element's sites, in the structure's order.", "The formation energy is relative to bcc Cs, bcc Ba, grey As and orthorhombic S₈.", "Our list of phases has no other structure of this formula, so none was compared.", "The gap in r²SCAN+rVV10 is typically 20 to 30% too narrow, by our tests."], "values": {"formation_energy_eV_per_atom": -1.283, "energy_above_hull_meV_per_atom": 0, "cohesive_energy_eV_per_atom": 3.91, "band_gap_eV": 1.98, "gap_is_direct": true, "least_direct_gap_eV": 1.98, "density_g_per_cm3": 3.82, "volume_Å3_per_atom": 29.38, "magnetic_order": "none", "dimensions_of_bonding": 3, "is_polar": false, "nearest_neighbours_Å": {"As–S": 2.16, "Ba–S": 3.18, "Cs–S": 3.48}, "neighbours": {"Cs": "10 S at 3.48 to 3.89 Å [1 more S at 4.21 Å]", "Ba": "9 S at 3.18 to 3.58 Å and 1 As at 3.52 Å [1 more As at 3.83 Å]", "As": "4 S (3 at 2.16 and 1 at 2.17 Å) and 1 Ba at 3.52 Å", "S1": "1 As at 2.16 Å, 3 Ba (1 at 3.22 and 2 at 3.58 Å) and 1 Cs at 3.48 Å", "S2": "1 As at 2.17 Å, 2 Ba at 3.18 and 3.55 Å and 3 Cs (2 at 3.54 and 1 at 3.78 Å)", "S3": "1 As at 2.16 Å, 2 Ba at 3.22 and 3.33 Å and 3 Cs (1 at 3.67, 1 at 3.79 and 1 at 3.89 Å)"}, "shortest_distances_of_other_pairs_Å": {"Cs–As": 3.95}, "lowest_mixture_of_other_formulas": [{"formula": "Ba3As2S8", "space_group": "P2_1/c", "share_of_atoms": 0.619, "formation_energy_eV_per_atom": -1.333, "structure_is_by_analogy": true}, {"formula": "Cs3AsS4", "space_group": "Pnma", "share_of_atoms": 0.381, "formation_energy_eV_per_atom": -1.112, "structure_is_from": "Alexandria"}], "energy_above_that_mixture_meV_per_atom": -34}, "measured": ["Measured at 220 K: a = 11.907 Å, b = 6.918 Å and c = 10.034 Å (Jiang et al., RSC Advances, 2017; COD 7228848). The relaxed volume is 0.5% smaller. In the measured cell, the relaxed fractional coordinates put every atom within 0.03 Å of its measured place.", "Measured: band gap 2.91 eV (orthorhombic, TlEuPS4 type, powder, 300 K, UV-vis diffuse reflectance).", "Measured: smallest direct gap 2.97 eV (orthorhombic, TlEuPS4 type, powder, 300 K, UV-vis diffuse reflectance).", "Measured: volume 29.52 Å³/atom (220 K, diffraction)."], "structure": {"cell": {"a": 11.857, "b": 6.909, "c": 10.041}, "sites": [["Cs", "4c", 0.0708, 0.25, 0.1327], ["Ba", "4c", 0.1521, 0.25, 0.6015], ["As", "4c", 0.329, 0.25, 0.8836], ["S", "4c", 0.4217, 0.25, 0.0693], ["S", "4c", 0.437, 0.25, 0.7094], ["S", "8d", 0.2249, 0.5063, 0.8693]], "relaxed_in": "r²SCAN+rVV10", "before_relaxation": {"source": "a measured one from the Crystallography Open Database", "space_group": "Pnma", "cell": {"a": 11.907, "b": 6.918, "c": 10.034}, "sites": [["Cs", "4c", 0.0687, 0.25, 0.1325], ["Ba", "4c", 0.152, 0.25, 0.6023], ["As", "4c", 0.3294, 0.25, 0.8846], ["S", "4c", 0.4226, 0.25, 0.0685], ["S", "4c", 0.4362, 0.25, 0.7105], ["S", "8d", 0.2258, 0.5049, 0.8708]]}}, "notes_on_the_results": {"notes": ["Through its 9 S, Ba shares a face with 1 As, edges with 2 Ba and 3 As, and corners with 8 Ba. Through its 4 S, As shares a face with 1 Ba, and edges with 3 Ba. That count leaves out Cs.", "The relaxed crystal is itself among the listed phases, and the Materials Project or the COD lists a sample in its space group.", "No moments survive from a start with parallel spins.", "The band gap is direct, at Γ. The valence bands are as high at a point near k = (0, 0, 0.28), to within 0.01 eV. Here k is in the reciprocal axes of the conventional cell."]}, "run_times": {"relaxation_and_ground_state": ["The learned potential PET-MAD, first guess at the structure, which DFT may not use (28 atoms): 11 s on 4 vCPUs (AMD EPYC).", "r²SCAN+rVV10 single point, 2 runs (28 atoms): 14 s (54 k-points) and 15 s (12 k-points, spin-polarised) on 16 vCPUs (AMD EPYC).", "r²SCAN+rVV10 relaxation (28 atoms, 12 k-points, 6 steps): 20 s on 16 vCPUs (AMD EPYC).", "r²SCAN+rVV10 single point with band energies, 2 runs (28 atoms, 12 k-points): 13 s (bands at 11 k-points) and 34 s (bands at 48 k-points) on 16 vCPUs (AMD EPYC).", "Together these used 26 vCPU-minutes."]}}